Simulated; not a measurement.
{"formula": "CaZrGeO5", "space_group": "P-1", "property": "point defect", "of": {"defect": "La on Ca's site"}, "method": {"name": "HSE06 supercell at one k-point, with the atoms held where r²SCAN left them after a search in PBEsol, and corrected for its size", "program": "VASP 6.6.1, with our DFT code for the band gap and the permittivities, and pydefect 0.10.1 for the correction", "known_error": "Twenty donors' levels were 0.13 eV from measured ones on average, but the eight deeper than 0.1 eV were 0.3 off and the worst 1.2."}, "notes": ["Charges from +1 to −1 were calculated, in a supercell of 80 atoms whose images lie 10.5 Å apart. There, at one mean-value k-point, away from Γ, VASP relaxed eleven defect structures with PBEsol, and then, with r²SCAN, the best at each charge that the defect held. A relaxation stops, often at its first step in the second functional, once it is predicted to gain under 4 meV more in the first or 8 meV in the second, and that gain is counted. One that runs out of steps may have up to 50 meV left. The size correction (after Kumagai and Oba) uses a static permittivity of 13 to 20 by axis.", "VASP then ran HSE06 on four of the defect's structures and on the perfect cell, with the atoms held. Those are the states that were stable in r²SCAN or might become so, with any other spin that lay lowest in PBEsol but that neither of the two could hold, and the hybrid hasn't tested any other charge. The valence-band top is the perfect cell's highest level, moved by r²SCAN's step from its k-point to the true top, and the gap of 5.7 eV is HSE06's by our DFT code.", "This La has its usual valence at a charge of +1, so at −1 the last electrons may be trapped on the host's atoms beside it. Only the nearest neighbours are listed, so longer bonds may be left out.", "The remaining notes are on the crystal's structure and ground state.", "The gap in r²SCAN is typically 20 to 30% too narrow, by our tests."], "caution": "Some of these results are doubtful; see the notes after them.", "structure": {"cell": {"a": 5.579, "b": 5.79, "c": 7.469, "alpha": 104.42, "beta": 101.78, "gamma": 107.29}, "sites": [["Ca", "2i", 0.3462, 0.6811, 0.2052], ["Zr", "1a", 0, 0, 0], ["Zr", "1b", 0, 0, 0.5], ["Ge", "2i", 0.3148, 0.6747, 0.7508], ["O", "2i", 0.0734, 0.6627, 0.8728], ["O", "2i", 0.1028, 0.9303, 0.2509], ["O", "2i", 0.2829, 0.3748, 0.6045], ["O", "2i", 0.3112, 0.891, 0.6251], ["O", "2i", 0.3975, 0.2459, 0.0567]], "relaxed_in": "r²SCAN", "starting_structure": "a calculated one from the Materials Project"}, "values": {"host_band_gap_eV": 5.67, "stable_charges": [1, -1], "transition_levels": [{"charges": "+1/-1", "above_valence_band_eV": 4.87, "below_conduction_band_eV": 0.8}]}, "ground_state": {"method": "r²SCAN", "program": "our DFT code", "energy_above_hull_meV_per_atom": 10, "magnetic_order": "none"}, "notes_on_the_results": {"notes": ["As the Fermi level rises through the gap, the defect's charge goes from +1 to −1. (+1/−1) lies 4.87 eV above the valence-band top and 0.80 eV below the conduction-band bottom. It takes more than one electron at once (negative U), and there the charge 0 lies 0.60 eV higher.", "Counting from the valence-band top, the study from r²SCAN's energies, in the same gap, has (+1/−1) at 4.76 eV.", "At a charge of +1, it has 7 O at 2.29 to 2.72 Å, where Ca had 7 O at 2.27 to 2.69 Å. At a charge of −1, it has 7 O at 2.31 to 2.73 Å, where Ca had 7 O at 2.27 to 2.69 Å, and 2 O atoms have moved 0.6 to 0.8 Å off their sites.", "Where La has a partly filled d or f shell, its levels are less sure, since its structures and spins come from semilocal functionals, and a hybrid too can misplace such a shell. At a charge of −1 the extra electrons spread widely from each of the search's usual starting structures that settled in PBEsol, whose conduction band lies too low. So four distorted starting structures were relaxed again at a k-point where that band lies 0.37 eV higher. The lowest structure that kept those electrons localised was relaxed in r²SCAN at the usual k-point, and kept them there too.", "HSE06 often makes so wide a gap too narrow, by a few tenths of an eV or, in the widest, by over 2 eV, so levels may lie further from one edge or both than is given, and one just inside the true gap may be missed."]}, "run_times": {"this_property": ["Our DFT code, r²SCAN single point (16 atoms, 48 k-points): 13 s on 4 vCPUs (AMD EPYC).", "Our DFT code, HSE06 single point with band energies (16 atoms, 36 k-points, bands at 2 k-points): 76 s on 16 vCPUs (AMD EPYC).", "Our DFT code, r²SCAN single point with band energies (16 atoms, 120 k-points, bands at 4 k-points): 9 s on 16 vCPUs (AMD EPYC).", "Our DFT code, r²SCAN DFPT Γ-point phonons, permittivity and Born charges with their ground state (16 atoms, 48 k-points, further k-points of its own for the field's response): 41 s on 16 vCPUs (AMD EPYC).", "pydefect, finite-size charge corrections, 19 runs: 2 to 4 s each on 4 vCPUs (AMD EPYC), summing to 53 s.", "Its runs, timed or not, include those on the perfect crystal, and the semilocal search for the defect's structures."]}}